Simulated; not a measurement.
{"formula": "NbPdPt", "space_group": "Imm2", "property": "electric field gradients and quadrupole couplings", "method": {"name": "r²SCAN", "program": "our DFT code", "known_error": "These runs use's own PAW data, which differ from the ground state's."}, "notes": ["The gradients are for atoms at rest. Vzz is the tensor's principal value of largest size. A coupling is the size of eQVzz/h, for the isotope's tabulated quadrupole moment Q (Stone, IAEA, INDC(NDS)-0833, 2021).", "Spin–orbit coupling is left out, which can move the gradients at and beside Pt. In our tests it moved some heavy elements' by next to nothing, and Bi's in Bi₂Se₃ by over half.", "We haven't compared a gradient at Pt with measurement, so the known error doesn't cover it."], "caution": "Some of these results are doubtful; see the notes after them.", "values": {"sites": {"Nb": {"Vzz_1e21_V_per_m2": 3.47, "asymmetry": 0.97, "isotope": "93Nb", "quadrupole_coupling_size_MHz": 26.8, "highest_NQR_line_MHz": 4.11}, "Pd": {"Vzz_1e21_V_per_m2": 3.99, "asymmetry": 0.39, "isotope": "105Pd", "quadrupole_coupling_size_MHz": 63.6, "highest_NQR_line_MHz": 18.6}, "Pt": {"Vzz_1e21_V_per_m2": 9.13, "asymmetry": 0.17, "Vzz_axis": "along b"}}}, "structure": {"cell": {"a": 2.814, "b": 3.958, "c": 8.449}, "sites": [["Nb", "2a", 0, 0, 0], ["Pd", "2a", 0, 0, 0.3326], ["Pt", "2a", 0, 0, 0.6636]], "relaxed_in": "r²SCAN", "starting_structure": "a calculated one from the Open Quantum Materials Database"}, "ground_state": {"method": "r²SCAN", "program": "our DFT code", "energy_above_hull_meV_per_atom": 24, "magnetic_order": "none"}, "notes_on_the_results": {"notes": ["By Löwdin's projections in our DFT code, Pt's d orbitals hold 8.90 electrons, and dxy + dx²−y² − (dxz + dyz)/2 − dz² is +0.03, with z along the axis of Vzz. These counts move charge from anions to cations, so they compare only between sites with like neighbours, and to about 0.03 electron. A positive imbalance makes Vzz more positive, but uneven p orbitals, which aren't counted, often outweigh it.", "The gradient at Pd and Pt is what is left of large parts that cancel. In our repeats of gradients over 0.3 × 10²¹ V/m² that passed our other checks, our DFT code's and VASP's sizes differed by over a quarter at 3 of 36 sites of Pd.", "At Nb and Pd, a coarser mesh of k-points may change the gradient by up to a quarter, or by 0.04 × 10²¹ V/m² where it is small.", "Where the asymmetry is near 1, Vzz's sign and axis say little.", "The remaining notes are on the crystal's structure and ground state.", "The crystal lies 24 meV per atom above another structure of this formula, one from OQMD in space group Cmcm."]}, "run_times": {"this_property": ["Our DFT code, r²SCAN single point with electric field gradients (3 atoms, 21,952 k-points): 6.0 min on 4 vCPUs (Intel Xeon).", "Our DFT code, r²SCAN single point with electric field gradients on a coarser k-mesh as a check (3 atoms, 8,232 k-points): 46 s on 4 vCPUs (Intel Xeon).", "Our DFT code, r²SCAN single point (3 atoms, 4,608 k-points): 34 s on 4 vCPUs (AMD EPYC).", "Together these used 29 vCPU-minutes."]}}